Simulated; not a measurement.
{"material": "amorphous SiO₂/largely crystalline HfO₂ with an oxide layer of 75% Te and 25% Ga", "family": "dipole layers between amorphous silica and largely crystalline hafnia", "design": {"dopant": "Ga", "codopant": "Te", "share": 75}, "added_cations_1e14_per_cm2": {"Ga": 1.81, "Te": 5.44}, "method": "Learned potentials made this structure. NEP89 quenched the two films, and PET-MAD relaxed them, and then, with every mass set to 25 u, melted the middle of the stack at 5000 K, held it at 3200 K for 4.5 ps, cooled it to 1400 K in 9 ps and then to 100 K, and relaxed it. r²SCAN at 500 eV (PAW, Γ point, dipole correction) then relaxed it for up to 12 steps, towards 0.12 eV/Å. Atoms tagged 0 stayed where the potentials put them, and those tagged 2 moved as one body. The undoped stacks' and crystalline oxides' values were calculated beforehand in the DFT code, with the same PAW files. A threshold shift is the vacuum step of a blank, which is the same stack with a layer of HfO₂, less this stack's.", "check_against_measurements": "This method missed its check: for six elements, differences between mean shifts were 0.32 V off, where 0.25 was allowed and predicting no change gives 0.44. That supports a large change's direction, and not its size. The other quantities are unchecked. No measured shift was compared for Ga. No measured shift was compared for Te.", "limits": "There is no silicon channel, gate metal or fixed charge, and the layer was put at the interface by hand. The potentials have no explicit long-range electrostatics. PET-MAD's energies favour large dipoles more than r²SCAN's do, so it probably exaggerates differences between layers. The slab's free faces can set its gap. The melt's height is fixed by an assumed volume for each oxide, which the added thickness mostly repeats.", "note": "This is one small glass. Its step scatters from glass to glass by 0.6 to 1.2 V, depending on the layer, so only the mean of many is a prediction. A state's shares are as the DFT code divides it among the atoms, and another division would give other shares.", "zero_of_the_shifts": "The blank only adds HfO₂ to HfO₂, which should shift nothing, yet its vacuum step lies 0.26 ± 0.05 V from that of the stack with no layer, for an unknown cause. So the zero of these shifts is unsure by about that much, and those from the blank were mostly more negative than the measured ones.", "threshold_shift_of_all_cells_V": {"mean": -0.64, "standard_error": 0.068, "cells": 127, "mean_from_the_stack_with_no_layer": -0.374}, "r2SCAN": {"vacuum_step_hafnia_less_silica_eV": -0.22, "slab_gap_eV": 3.261, "highest_filled_state_shares": {"Si": 0.0, "O": 0.83, "Hf": 0.04, "Te": 0.13, "Ga": 0.0}, "lowest_empty_state_shares": {"Si": 0.03, "O": 0.44, "Hf": 0.04, "Te": 0.49, "Ga": 0.0}, "threshold_shift_V": -1.184, "largest_force_left_eV_per_angstrom": 0.556, "dopants": {"Ga": {"effective_coordination_number": 3.92, "oxygen_bond_angstrom": 1.828, "share_of_its_oxygens_on_Si": 0.43, "share_of_its_oxygens_on_Hf": 0.57}, "Te": {"effective_coordination_number": 3.42, "oxygen_bond_angstrom": 1.943, "share_of_its_oxygens_on_Si": 0.2, "share_of_its_oxygens_on_Hf": 0.7}}, "Si_O_Si_bridges": 43, "oxygens_on_one_Si": 10, "O_O_bonds": 0}, "structure_from_the_learned_potentials": {"cell_angstrom": [10.5, 10.5, 30.0], "elements": "Si O Si O O Si Si O Si O O O O Si O Si O O O O Si O Si O O Si Si Si O O O O Si O O Si O O O Si O O O Si O Si O O O O O O O Si Si O O O O O O O Si Si Si O Si O O Si O O O Hf O O O Hf Hf O Hf O O O O O O O O O O Hf O O O Hf O O O Hf O O O O O Hf O O O Hf O Hf O Hf Hf O Hf O O O O O Hf Hf O Hf Hf O O O Hf O Hf Hf O O Hf O O O Hf O Hf Hf O O Te Te Ga O O O O O O Te O Te O O O Te O O O Te Ga", "tags": "00001100011011111111101000011110101011010100110101001100111000000000110012211121221212212221111111212211222122122122121112221111221221122122211111111111111111111111111", "positions_angstrom": [[4.75, 7.036, 8.836], [2.42, 5.132, 6.09], [0.911, 1.338, 6.355], [9.968, 1.146, 5.586], [7.363, 0.831, 12.734], [7.094, 5.476, 9.478], [4.015, 5.354, 6.467], [6.361, 6.863, 9.046], [9.177, 10.267, 6.019], [10.339, 8.145, 10.146], [2.251, 0.234, 13.774], [8.077, 5.046, 8.188], [8.728, 2.754, 11.506], [1.467, 0.266, 12.382], [5.796, 4.57, 9.938], [10.375, 8.091, 11.787], [2.981, 4.29, 10.345], [8.864, 7.746, 12.292], [6.782, 1.316, 10.175], [2.291, 8.857, 9.369], [1.582, 4.577, 9.625], [4.184, 5.686, 8.076], [3.4, 9.944, 9.987], [8.884, 2.545, 8.3], [4.571, 6.675, 5.679], [6.017, 2.934, 6.442], [1.333, 4.062, 6.683], [7.542, 1.143, 14.385], [0.408, 9.524, 12.292], [7.996, 5.558, 13.56], [4.318, 0.624, 9.254], [9.097, 10.41, 7.659], [10.236, 2.343, 11.063], [2.568, 8.235, 5.698], [4.307, 2.326, 13.644], [8.727, 3.839, 7.327], [4.667, 8.972, 10.493], [6.246, 3.123, 12.164], [7.56, 3.459, 6.238], [7.797, 6.483, 12.277], [10.188, 4.301, 6.69], [9.126, 0.879, 14.73], [1.618, 2.688, 5.849], [0.97, 7.788, 9.051], [1.253, 6.177, 9.324], [7.269, 2.039, 11.617], [4.386, 8.223, 7.775], [0.672, 1.695, 12.207], [6.209, 0.022, 7.694], [9.926, 1.018, 10.114], [0.701, 8.116, 7.517], [10.209, 9.089, 5.498], [1.869, 6.019, 19.022], [4.371, 5.047, 10.676], [6.171, 10.5, 6.064], [0.667, 1.459, 7.954], [7.982, 5.741, 10.824], [4.456, 4.827, 12.249], [4.137, 6.622, 10.298], [5.818, 1.536, 5.603], [7.659, 10.104, 5.489], [1.819, 3.884, 8.205], [4.148, 8.184, 6.153], [5.887, 1.155, 8.804], [1.2, 8.951, 6.212], [4.926, 4.071, 6.05], [9.696, 1.158, 8.545], [5.078, 9.391, 5.563], [2.15, 4.622, 13.747], [5.082, 3.684, 13.211], [1.77, 10.483, 6.224], [5.759, 2.565, 8.013], [9.649, 2.283, 18.61], [4.412, 2.538, 24.087], [0.412, 9.541, 22.499], [6.818, 0.834, 20.846], [0.969, 6.447, 15.257], [3.004, 4.329, 18.913], [7.078, 7.787, 22.984], [9.55, 7.641, 20.58], [4.415, 6.036, 24.086], [3.269, 0.788, 24.509], [0.846, 6.886, 12.356], [5.711, 7.786, 24.457], [7.095, 5.869, 18.994], [0.414, 6.04, 22.498], [5.663, 9.54, 22.5], [9.592, 6.154, 18.526], [0.459, 4.287, 24.454], [8.188, 2.537, 22.695], [8.191, 6.038, 22.694], [8.512, 4.17, 18.304], [6.745, 4.301, 20.969], [4.062, 0.061, 16.188], [1.576, 4.257, 20.848], [5.553, 5.956, 20.402], [6.392, 0.204, 15.084], [4.322, 7.694, 20.461], [8.519, 4.288, 24.506], [5.46, 9.473, 20.312], [5.66, 2.539, 22.5], [3.27, 7.788, 24.508], [0.417, 3.702, 10.425], [1.548, 7.792, 20.845], [0.409, 2.536, 22.496], [9.664, 2.536, 24.083], [3.268, 4.288, 24.511], [7.143, 2.747, 18.95], [5.71, 4.287, 24.456], [9.667, 9.537, 24.087], [2.82, 7.476, 16.958], [9.663, 6.036, 24.084], [0.462, 0.789, 24.456], [8.195, 0.847, 19.243], [1.827, 4.288, 22.983], [2.94, 9.539, 22.696], [4.138, 0.498, 14.307], [5.663, 6.037, 22.499], [4.837, 9.467, 13.144], [6.869, 7.868, 20.712], [1.676, 0.815, 20.708], [8.521, 0.79, 24.511], [4.414, 9.538, 24.085], [7.077, 0.788, 22.985], [9.268, 3.454, 16.436], [0.292, 9.536, 20.382], [2.846, 7.87, 18.968], [4.312, 0.744, 20.476], [2.938, 2.539, 22.698], [2.941, 6.037, 22.697], [5.644, 2.658, 20.364], [5.71, 0.789, 24.458], [1.827, 0.787, 22.982], [0.349, 5.945, 20.338], [6.046, 7.827, 16.637], [8.189, 9.538, 22.703], [1.829, 7.788, 22.982], [4.345, 9.299, 18.537], [8.52, 7.785, 24.51], [0.461, 7.789, 24.455], [7.076, 4.288, 22.982], [1.594, 9.413, 18.874], [5.709, 9.714, 16.932], [0.276, 2.57, 20.358], [1.764, 2.628, 18.889], [9.6, 4.259, 20.142], [6.055, 9.096, 11.81], [2.98, 1.001, 19.052], [6.049, 6.17, 17.362], [7.323, 2.688, 14.626], [9.307, 9.546, 18.984], [8.2, 0.795, 17.136], [4.272, 2.531, 18.731], [9.647, 0.846, 20.702], [2.691, 4.568, 16.845], [2.888, 6.057, 15.721], [7.281, 5.014, 16.649], [8.367, 7.658, 19.065], [6.311, 7.254, 12.271], [2.59, 0.166, 11.184], [4.293, 4.335, 20.507], [9.768, 1.602, 16.467], [5.449, 4.557, 14.511], [4.58, 5.815, 18.442], [6.669, 9.994, 18.711], [0.532, 5.436, 13.667], [7.226, 4.473, 14.888]]}, "structure_after_r2SCAN": {"cell_angstrom": [10.5, 10.5, 30.0], "elements": "Si O Si O O Si Si O Si O O O O Si O Si O O O O Si O Si O O Si Si Si O O O O Si O O Si O O O Si O O O Si O Si O O O O O O O Si Si O O O O O O O Si Si Si O Si O O Si O O O Hf O O O Hf Hf O Hf O O O O O O O O O O Hf O O O Hf O O O Hf O O O O O Hf O O O Hf O Hf O Hf Hf O Hf O O O O O Hf Hf O Hf Hf O O O Hf O Hf Hf O O Hf O O O Hf O Hf Hf O O Te Te Ga O O O O O O Te O Te O O O Te O O O Te Ga", "tags": "00001100011011111111101000011110101011010100110101001100111000000000110012211121221212212221111111212211222122122122121112221111221221122122211111111111111111111111111", "positions_angstrom": [[4.75, 7.036, 8.836], [2.42, 5.132, 6.09], [0.911, 1.338, 6.355], [9.968, 1.146, 5.586], [7.763, 0.832, 12.586], [7.111, 5.49, 9.464], [4.015, 5.354, 6.467], [6.361, 6.863, 9.046], [9.177, 10.267, 6.019], [10.34, 8.162, 10.13], [2.13, 0.288, 13.818], [8.077, 5.046, 8.188], [8.774, 2.896, 11.386], [1.437, 0.318, 12.36], [5.827, 4.586, 9.961], [10.375, 8.163, 11.773], [3.024, 4.302, 10.34], [8.849, 7.845, 12.25], [6.834, 1.298, 10.137], [2.306, 8.871, 9.389], [1.626, 4.608, 9.618], [4.184, 5.686, 8.076], [3.44, 9.922, 10.024], [8.884, 2.545, 8.3], [4.571, 6.675, 5.679], [6.017, 2.934, 6.442], [1.333, 4.062, 6.683], [8.212, 1.144, 14.2], [0.348, 9.628, 12.232], [8.125, 5.512, 13.378], [4.331, 0.625, 9.286], [9.097, 10.41, 7.659], [10.281, 2.425, 10.992], [2.568, 8.235, 5.698], [4.263, 2.427, 13.552], [8.727, 3.839, 7.327], [4.735, 8.967, 10.493], [6.288, 3.007, 12.127], [7.56, 3.459, 6.238], [7.85, 6.532, 12.204], [10.188, 4.301, 6.69], [9.845, 1.3, 14.26], [1.618, 2.688, 5.849], [0.97, 7.788, 9.051], [1.304, 6.202, 9.309], [7.401, 2.035, 11.545], [4.386, 8.223, 7.775], [0.814, 1.785, 12.039], [6.209, 0.022, 7.694], [9.914, 1.05, 10.112], [0.701, 8.116, 7.517], [10.209, 9.089, 5.498], [2.643, 6.306, 18.605], [4.399, 5.065, 10.693], [6.171, 10.5, 6.064], [0.667, 1.459, 7.954], [8.041, 5.832, 10.743], [4.531, 4.853, 12.269], [4.144, 6.632, 10.299], [5.818, 1.536, 5.603], [7.659, 10.104, 5.489], [1.819, 3.884, 8.205], [4.148, 8.184, 6.153], [5.887, 1.155, 8.804], [1.2, 8.951, 6.212], [4.926, 4.071, 6.05], [9.696, 1.158, 8.545], [5.078, 9.391, 5.563], [1.761, 4.55, 13.565], [5.2, 3.683, 13.168], [1.77, 10.483, 6.224], [5.759, 2.565, 8.013], [10.513, 2.672, 18.148], [5.365, 2.818, 23.664], [1.365, 9.821, 22.076], [7.737, 1.071, 20.398], [1.598, 6.775, 15.268], [3.809, 4.606, 18.621], [8.031, 8.068, 22.561], [10.445, 7.922, 20.125], [5.368, 6.316, 23.663], [4.222, 1.068, 24.086], [0.827, 7.008, 12.411], [6.664, 8.066, 24.033], [7.88, 6.147, 18.587], [1.367, 6.32, 22.075], [6.616, 9.82, 22.077], [10.374, 6.371, 18.132], [1.412, 4.567, 24.03], [9.141, 2.818, 22.272], [9.144, 6.318, 22.27], [9.306, 4.456, 17.931], [7.66, 4.566, 20.538], [4.761, 0.294, 15.818], [2.489, 4.535, 20.4], [6.407, 6.215, 20.033], [7.547, -0.088, 14.991], [5.246, 7.978, 20.138], [9.472, 4.568, 24.083], [6.382, 9.782, 19.897], [6.613, 2.819, 22.077], [4.223, 8.069, 24.085], [0.426, 3.775, 10.35], [2.47, 8.074, 20.445], [1.362, 2.817, 22.073], [10.617, 2.817, 23.66], [4.221, 4.568, 24.088], [7.982, 2.977, 18.526], [6.663, 4.567, 24.033], [10.62, 9.817, 23.664], [3.748, 7.773, 16.553], [10.616, 6.317, 23.661], [1.415, 1.069, 24.032], [9.083, 1.129, 18.746], [2.78, 4.568, 22.56], [3.893, 9.819, 22.273], [4.052, 0.59, 14.078], [6.616, 6.317, 22.076], [5.161, 9.757, 13.04], [7.833, 8.19, 20.252], [2.595, 1.083, 20.287], [9.474, 1.07, 24.088], [5.367, 9.818, 23.662], [8.03, 1.068, 22.562], [9.979, 3.834, 15.953], [1.178, 9.795, 19.954], [3.725, 8.093, 18.652], [5.214, 1.036, 20.077], [3.89, 2.819, 22.275], [3.894, 6.317, 22.273], [6.533, 2.924, 19.963], [6.663, 1.07, 24.035], [2.78, 1.067, 22.558], [1.162, 6.209, 19.934], [6.697, 7.911, 16.198], [9.142, 9.818, 22.28], [2.782, 8.068, 22.559], [5.157, 9.556, 18.229], [9.473, 8.065, 24.087], [1.414, 8.069, 24.032], [8.029, 4.568, 22.559], [2.436, 9.623, 18.445], [6.398, 9.79, 16.518], [1.137, 2.856, 19.928], [2.613, 2.868, 18.468], [10.458, 4.527, 19.812], [6.231, 9.115, 11.674], [3.867, 1.296, 18.663], [6.753, 6.348, 17.037], [7.639, 2.572, 14.568], [10.138, 9.799, 18.593], [9.246, 1.101, 16.693], [5.1, 2.846, 18.376], [10.55, 1.136, 20.21], [3.456, 4.851, 16.536], [3.518, 6.327, 15.415], [7.835, 5.05, 16.367], [9.21, 7.964, 18.625], [6.354, 7.302, 12.256], [2.695, 0.094, 11.299], [5.18, 4.6, 20.166], [10.64, 2.039, 15.915], [5.734, 4.476, 14.451], [5.29, 6.15, 18.162], [7.512, 10.27, 18.191], [0.526, 5.784, 13.992], [7.537, 4.347, 14.721]]}, "run_times": ["melt and quench of 2 cells with the learned potential PET-MAD, 64 runs (167 atoms): 2,304 to 5,700 s each on 4 vCPUs (AMD EPYC, Intel Xeon).", "r²SCAN relaxation, 128 runs (167 atoms): 124 to 1,288 s each on 16 vCPUs (AMD EPYC, Intel Xeon).", "HSE06 single point, 3 runs (167 atoms): 437 to 602 s each on 16 vCPUs (AMD EPYC)."]}